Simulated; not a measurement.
{"formula": "Mg4ZrAg", "space_group": "P4/mmm", "property": "surface energy and work function", "of": {"face": "(1 0 0)", "terminations": ["Mg2Ag, with Mg2Zr at 1.64 Å beneath it as cut", "Mg2Zr, with Mg2Ag at 1.65 Å beneath it as cut"]}, "method": {"name": "r²SCAN on a slab", "program": "dft", "known_error": "In our r²SCAN tests, work functions were 0.2 eV too low on average and up to 0.7 (37 faces of 16 crystals), and five elements' mean surface energies within 21% of measurement; compounds' are untested."}, "notes": ["The surface stress is rough: in our test on one face of a metal, it went from 0.8 to 1.9 N/m with the mesh and the thickness.", "The slab's two sides differ, so its energy and stress are their means, and any pair of numbers is in the order of the terminations.", "The slab is bare and stoichiometric. A learned potential (PET-OMat) chose its cut and starting positions, from which r²SCAN relaxed it, with its middle held. A reconstruction may have been missed, and no other thickness was tried."], "structure": {"cell": {"a": 3.291, "c": 11.466}, "sites": [["Mg", "2g", 0, 0, 0.3581], ["Mg", "2h", 0.5, 0.5, 0.1809], ["Zr", "1a", 0, 0, 0], ["Ag", "1d", 0.5, 0.5, 0.5]], "relaxed_in": "r²SCAN", "starting_structure": "a calculated one from the Alexandria database", "slab": {"atoms": 30, "thickness_A": 16.5, "surface_cell": {"a": 3.29, "b": 11.47, "gamma": 90.0}}}, "values": {"mean_surface_energy_J_per_m2": 1.19, "work_function_eV": [3.57, 3.28], "mean_tensile_surface_stress_averaged_over_directions_N_per_m": 1.1, "outer_atoms_move_out_from_slab_middle_A": [{"Mg": 0.02, "Ag": -0.09}, {"Mg": 0.04, "Zr": -0.24}]}, "ground_state": {"method": "r²SCAN", "program": "dft", "energy_above_hull_meV_per_atom": 26, "magnetic_order": "none"}, "notes_on_the_results": {"notes": ["The cut breaks 21.2 Mg–Mg (3.09 to 3.29 Å), 10.6 Mg–Ag (2.84 Å), 10.6 Mg–Zr (3.12 Å), 2.7 Ag–Ag (3.29 Å) and 2.7 Zr–Zr (3.29 Å) bonds per nm², for the two new faces together.", "Another cut of this face gives 1.2 J/m²."]}, "run_times": {"this_property": ["The learned potential PET-OMat, first guess at the structure, which DFT may not use (6 atoms): 13 s on 4 vCPUs (AMD EPYC).", "The learned potential PET-OMat, screening and relaxations of candidate slabs, 3 runs (at most 112 atoms): from 37 s (1 face) to 4.2 min (14 faces) on 16 vCPUs (AMD EPYC), summing to 6.1 min.", "r²SCAN relaxation in a fixed cell (6 atoms, 121 k-points, cell with vacuum, 5 steps): 29 s on 4 vCPUs (Intel Xeon).", "r²SCAN relaxation in a fixed cell, 3 runs (cell with vacuum): from 70 s (30 atoms, 44 k-points, 6 steps) to 4.7 min (60 atoms, 22 k-points, 6 steps) on 16 vCPUs (Intel Xeon), summing to 7.3 min.", "r²SCAN single point, 4 runs (6 atoms): from 27 s (289 k-points, cell with vacuum) to 64 s (1,785 k-points) on 4 vCPUs (Intel Xeon), summing to 2.7 min.", "r²SCAN single point, 4 runs: from 13 s (12 atoms, 1,020 k-points) to 3.0 min (60 atoms, 51 k-points, cell with vacuum) on 16 vCPUs, summing to 4.8 min.", "Together these used 5.1 vCPU-hours.", "These runs were for 4 cuts of its faces together."]}}